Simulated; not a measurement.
{"formula": "BaGa2I8", "space_group": "C2/m", "property": "spin–orbit splittings at the band edges", "method": {"name": "r²SCAN with spin–orbit coupling", "program": "dft", "known_error": "In our tests on 11 semiconductors with no atom heavier than tellurium, r²SCAN's split-off energies were typically 5% under the measured ones (in Carrier and Wei, arXiv:cond-mat/0403409), while its gaps are usually too narrow, and its spin splittings have had only one test against measurement (Sakano et al., arXiv:1205.3005)."}, "notes": ["The bands, and so the gap, were made self-consistent with spin–orbit coupling, with no atom moved.", "The crystal has an inversion, which with time reversal keeps every level twofold, so no band's spins are split.", "Coordinates of k are in the reciprocal axes of the conventional cell.", "The remaining notes are on the crystal's structure and ground state.", "The gap of a halide in r²SCAN+rVV10 is typically 25 to 35% too narrow, by our tests.", "With spin–orbit coupling a gap in r²SCAN+rVV10 is usually too narrow, so it needn't be nearer the real one than the gap without."], "caution": "The crystal's structure or ground state is in some doubt; see the notes after the results.", "values": {"r²SCAN_gap_without_the_coupling_eV": 2.35, "r²SCAN_gap_with_the_coupling_eV": 2.1, "valence_top_at": "Γ", "conduction_bottom_at": "zone-boundary point k = (0, 0, 0.5)", "valence_spin_splitting_meV": 0, "valence_spin_splitting_coefficient_α_eV_Å": 0, "conduction_spin_splitting_meV": 0, "conduction_spin_splitting_coefficient_α_eV_Å": 0}, "structure": {"cell": {"a": 14.534, "b": 8.208, "c": 8.427, "beta": 107.69}, "sites": [["Ba", "2a", 0, 0, 0], ["Ga", "4i", 0.1994, 0, 0.6873], ["I", "4i", 0.1816, 0, 0.3734], ["I", "4i", 0.3827, 0, 0.8155], ["I", "8j", 0.1165, 0.2464, 0.771]], "relaxed_in": "r²SCAN+rVV10", "starting_structure": "a calculated one from the Open Quantum Materials Database"}, "ground_state": {"method": "r²SCAN+rVV10", "program": "dft", "energy_above_hull_meV_per_atom": 38, "magnetic_order": "none"}, "notes_on_the_results": {"notes": ["Without the coupling, neither edge is a threefold level that lies clear of the other bands, so no split-off energy is given.", "The remaining notes are on the crystal's structure and ground state.", "The crystal's relaxation moved far from the starting structure.", "The crystal lies 38 meV per atom above another structure of this formula, one built by analogy with a form of BaAl₂Cl₈, in space group P2/c."]}, "run_times": {"this_property": ["r²SCAN single point, 2 runs (11 atoms): 15 s (3×3×3 k-mesh) and 46 s (96 k-points) on 4 vCPUs (Intel Xeon).", "r²SCAN single point with band energies, 2 runs (11 atoms, 3×3×3 k-mesh): 7 s (bands at 36 k-points) and 10 s (bands at 64 k-points) on 16 vCPUs (AMD EPYC).", "r²SCAN single point with band energies (11 atoms, 3×3×3 k-mesh, bands at 30 k-points): 29 s on 4 vCPUs (AMD EPYC).", "r²SCAN+SOC single point with band energies (11 atoms, 3×3×3 k-mesh, with a search for the band edges over many further k-points): 16 s on 16 vCPUs (AMD EPYC).", "Together these used 15 vCPU-minutes."]}}